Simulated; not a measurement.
{"formula": "Y8Si3Te3Se", "space_group": "R-3m", "property": "Bader charges", "method": {"name": "r²SCAN+rVV10, with Bader's analysis of the density", "program": "our DFT code", "known_error": "In our tests on over 100 crystals, our DFT code's and VASP's mean charges of an element differed by 0.01 e in the median, and by about 0.3 e at most, in perchlorates, where our DFT code's match a calculation with all the electrons."}, "notes": ["Sites are numbered by element in the order of the structure's list, and are given only where an element's atoms differ by 0.05 e or more.", "A Bader charge is not an oxidation state: in a salt it's usually smaller, and in an alloy it also counts how the atoms share the space.", "Our own script averages the atoms' charges, and gives any maximum of the density on a bond between two like atoms of a non-metal or metalloid to those atoms.", "Electrons between the atoms, as in an electride, count as an atom's unless the density has a maximum there.", "The values leave out spin–orbit coupling."], "values": {"mean_charges_e": {"Y": 1.59, "Si": -2.25, "Te": -1.48, "Se": -1.52}, "charges_of_unlike_sites_e": {"Y1": 1.7, "Y2": 1.55}, "mean_basin_volumes_Å3": {"Y": 19.3, "Si": 36.1, "Te": 41.1, "Se": 32.7}}, "structure": {"cell": {"a": 8.351, "c": 20.799}, "sites": [["Y", "6c", 0, 0, 0.2397], ["Y", "18h", 0.16, 0.84, 0.0914], ["Si", "9d", 0.5, 0, 0.5], ["Te", "9e", 0.5, 0, 0], ["Se", "3b", 0, 0, 0.5]], "relaxed_in": "r²SCAN+rVV10", "starting_structure": "a calculated one from the Alexandria database"}, "ground_state": {"method": "r²SCAN+rVV10", "program": "our DFT code", "energy_above_hull_meV_per_atom": 72, "magnetic_order": "none"}, "run_times": {"this_property": ["Our DFT code, r²SCAN+rVV10 single point with Bader charges (15 atoms, 6×6×6 k-mesh): 20 s on 16 vCPUs (AMD EPYC)."]}}